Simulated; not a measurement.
{"formula": "AgCuHgSnSe4", "space_group": "I-4", "property": "electronic permittivity and Born charges", "method": {"name": "HSE06 perturbation theory, with the ions held, on the structure from r²SCAN+rVV10", "program": "dft", "known_error": "In our tests of HSE06 on 19 crystals without moments, the electronic permittivity was typically 2% from the measured one, and at worst 35% too low."}, "notes": ["HSE06, or a U, can also open a gap in a crystal that is really a metal, and an insulator's response then doesn't apply to it.", "The structure's stability wasn't tested in HSE06.", "The remaining notes are on the crystal's structure and ground state.", "The ground state's two gaps alone don't show whether spin–orbit coupling has inverted the bands.", "r²SCAN+rVV10 puts Cu's and Ag's filled d levels too high, so such a compound's gap is typically 0.6 to 1.1 eV too narrow, and can close."], "caution": "Some of these results are doubtful; see the notes after them.", "values": {"electronic_permittivity": null, "refractive_index": null, "principal_refractive_indices": null, "birefringence": null, "reflectance_below_the_gap": null, "electronic_polarisability_Å3_per_formula_unit": null, "electronic_permittivity_tensor": null, "born_charges_e": null}, "structure": {"cell": {"a": 5.82, "c": 12.243}, "sites": [["Ag", "2a", 0, 0, 0], ["Cu", "2c", 0, 0.5, 0.25], ["Hg", "2b", 0, 0, 0.5], ["Sn", "2d", 0, 0.5, 0.75], ["Se", "8g", 0.2334, 0.2587, 0.1349]], "relaxed_in": "r²SCAN+rVV10", "starting_structure": "a calculated one from the Open Quantum Materials Database"}, "ground_state": {"method": "r²SCAN+rVV10", "program": "dft", "energy_above_hull_meV_per_atom": 23, "magnetic_order": "none"}, "notes_on_the_results": {"notes": ["The numbers that follow are only as calculated, and are too unsure to count as results. The response to a field didn't converge with the k-points of our usual mesh, and no finer one was run. In HSE06 the least direct gap is under 0.3 eV, which is too small for us to rely on the response to a field.", "Electronic permittivity ε∞, with the ions held: 9.96 in the plane of a and b and 9.01 along c, with a mean of 9.64. Well below the gap and above the vibrations, the mean gives a refractive index of 3.105, and the birefringence is 0.153, with the lower index for a field along c.", "Born charges in e, as means over directions: Ag +1.45, Cu +1.20, Hg +3.04, Sn +2.82, Se −2.13 (principal values −3.00, −1.82 and −1.56).", "The crystal has no gap in r²SCAN+rVV10, and a separate run found one of 0.27 eV in HSE06. Band gap in HSE06, with spin–orbit coupling: 0.18 eV, against 0.27 eV without it.", "Where the gap without exact exchange is narrow or closed, as it is here, HSE06's electronic permittivity can be far off."]}, "run_times": {"this_property": ["HSE06 single point (8 atoms, 36 k-points): 39 s on 16 vCPUs (AMD EPYC).", "HSE06 DFPT permittivity and Born charges with their ground state (8 atoms, 36 k-points): 10 min on 16 vCPUs (AMD EPYC).", "Together these used 2.9 vCPU-hours."]}}